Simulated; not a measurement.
{"material": "amorphous Zr₀.₆Lu₀.₄O₁.₅₄N₀.₁₇ on 4H-SiC", "family": "amorphous insulators on GaN and silicon carbide", "design": {"channel": "4H-SiC", "host": "Zr", "guest": "Lu", "share": 0.4, "nitrogen": 0.1}, "what": "one periodic stack of amorphous Zr₀.₆Lu₀.₄O₁.₅₄N₀.₁₇ and 4H-SiC(0001), with two interfaces", "formula": "Lu14Zr21C120H24N8O63Si120", "method": "Quenched from the melt with the learned potential PET-MAD, and partly relaxed in r²SCAN with the channel's inner planes held. The barriers use this stack's line-up, HSE06 edges for the channel, and dielectric-dependent PBE0 edges for the vibrating glass. The channel is two mirrored halves, whose backs are capped with hydrogen and face each other across a gap.", "check_against_measurements": {"summary": "Barriers for holes were compared with 18 photoemission values from three groups, mostly of simple oxides on GaN. A change of insulator within one group's values was 0.63 eV off, against 1.03 eV for predicting no change, but among the metal oxides alone it was hardly better than predicting no change. Barriers for electrons failed the same check (1.6 eV off, no better than no change), and oxynitrides, the interface's own dipole and the other properties are unchecked.", "properties": {"barrier for holes": {"bar": "missed, with an error in a change of 0.63 eV, where 0.5 was allowed and predicting no change gives 1.03", "least_change_taken_as_resolved": "0.65 eV"}}, "failed": {"barrier for electrons": "an error in a change of 1.63 eV, against a bar of 0.50 and 1.60 for predicting no change"}}, "known_limit": "Against 12 measured cases on GaN and SiC, ten of this method's conduction edges were within about 0.8 eV, as often high as low. MgO's was about 3 eV too low, and that of an oxide of Al and Ti 1.5 eV too high. So a change in the barrier for electrons between insulators was no better than predicting none.", "caveats": ["By our own rule, a cell is partly crystallised if its cations' strongest Bragg peak is over half a perfect crystal's. Glassy ones have 0.15 to 0.4 of it, and some lie between.", "The hybrid's gaps of these glasses can miss those of real films by about 2 eV either way. Silica's is 9.9 eV against a measured 8.9 (Afanas'ev and Stesmans, 2000), and MgO's barriers on GaN are 2.3 eV for holes and 0.1 for electrons, against a measured 1.2 and 2.8 (Supardan and colleagues, 2019)."], "quench_ps": 13.8, "partly_crystallised": false, "strongest_bragg_peak_of_the_cations": 0.359, "barriers_ev": {"electrons": 0.446, "holes": 1.374}, "r2scan_gap_at_one_k_point_ev": 1.336, "largest_force_left_ev_angstrom": 0.079, "structure_from_learned_potential": {"lattice_angstrom": [[9.228, 5.328, 0.0], [-9.228, 5.328, 0.0], [0.0, 0.0, 44.318]], "sites_fractional": [["Si", 0.9956, 0.501, 0.6187], ["Si", 0.164, 0.833, 0.619], ["Si", 0.0009, 0.0006, 0.6168], ["Si", 0.1663, 0.3334, 0.6194], ["Si", 0.3299, 0.6666, 0.6168], ["Si", 0.3307, 0.167, 0.6177], ["Si", 0.5001, 0.5087, 0.6182], ["Si", 0.6621, 0.8356, 0.618], ["Si", 0.4921, 0.997, 0.622], ["Si", 0.6679, 0.3364, 0.6213], ["Si", 0.8301, 0.6712, 0.6199], ["Si", 0.8351, 0.1664, 0.621], ["C", 0.1623, 0.6666, 0.604], ["C", 0.3308, 0.0, 0.6044], ["C", 0.1666, 0.169, 0.6034], ["C", 0.3306, 0.4995, 0.6038], ["C", 0.4968, 0.8361, 0.6038], ["C", 0.4998, 0.337, 0.6055], ["C", 0.6652, 0.6708, 0.6034], ["C", 0.8323, 0.0015, 0.6045], ["C", 0.6652, 0.1654, 0.6069], ["C", 0.8306, 0.5024, 0.6046], ["C", 0.9993, 0.8331, 0.604], ["C", 0.9984, 0.3335, 0.6051], ["Si", 0.1662, 0.6667, 0.5616], ["Si", 0.3332, 0.9999, 0.562], ["Si", 0.1669, 0.1674, 0.5614], ["Si", 0.3328, 0.5, 0.5615], ["Si", 0.4991, 0.8339, 0.5617], ["Si", 0.5005, 0.3342, 0.5623], ["Si", 0.6665, 0.6673, 0.5615], ["Si", 0.8327, 0.0005, 0.5619], ["Si", 0.6664, 0.1661, 0.5632], ["Si", 0.8326, 0.5002, 0.5622], ["Si", 0.9999, 0.8327, 0.5617], ["Si", 0.9991, 0.3329, 0.5623], ["C", 0.1667, 0.5, 0.5475], ["C", 0.3333, 0.8333, 0.5475], ["C", 0.1667, 1.0, 0.5475], ["C", 0.3333, 0.3333, 0.5475], ["C", 0.5, 0.6667, 0.5475], ["C", 0.5, 0.1667, 0.5475], ["C", 0.6667, 0.5, 0.5475], ["C", 0.8333, 0.8333, 0.5475], ["C", 0.6667, 1.0, 0.5475], ["C", 0.8333, 0.3333, 0.5475], ["C", 0.0, 0.6667, 0.5475], ["C", 0.0, 0.1667, 0.5475], ["Si", 0.1667, 0.5, 0.5047], ["Si", 0.3333, 0.8333, 0.5047], ["Si", 0.1667, 1.0, 0.5047], ["Si", 0.3333, 0.3333, 0.5047], ["Si", 0.5, 0.6667, 0.5047], ["Si", 0.5, 0.1667, 0.5047], ["Si", 0.6667, 0.5, 0.5047], ["Si", 0.8333, 0.8333, 0.5047], ["Si", 0.6667, 1.0, 0.5047], ["Si", 0.8333, 0.3333, 0.5047], ["Si", 0.0, 0.6667, 0.5047], ["Si", 0.0, 0.1667, 0.5047], ["C", 0.1667, 0.6667, 0.4905], ["C", 0.3333, 0.0, 0.4905], ["C", 0.1667, 0.1667, 0.4905], ["C", 0.3333, 0.5, 0.4905], ["C", 0.5, 0.8333, 0.4905], ["C", 0.5, 0.3333, 0.4905], ["C", 0.6667, 0.6667, 0.4905], ["C", 0.8333, 0.0, 0.4905], ["C", 0.6667, 0.1667, 0.4905], ["C", 0.8333, 0.5, 0.4905], ["C", 0.0, 0.8333, 0.4905], ["C", 0.0, 0.3333, 0.4905], ["Si", 0.1667, 0.6667, 0.4479], ["Si", 0.3333, 0.0, 0.4479], ["Si", 0.1667, 0.1667, 0.4479], ["Si", 0.3333, 0.5, 0.4479], ["Si", 0.5, 0.8333, 0.4479], ["Si", 0.5, 0.3333, 0.4479], ["Si", 0.6667, 0.6667, 0.4479], ["Si", 0.8333, 0.0, 0.4479], ["Si", 0.6667, 0.1667, 0.4479], ["Si", 0.8333, 0.5, 0.4479], ["Si", 0.0, 0.8333, 0.4479], ["Si", 0.0, 0.3333, 0.4479], ["C", 1.0, 0.5, 0.4338], ["C", 0.1667, 0.8333, 0.4338], ["C", 0.0, 0.0, 0.4338], ["C", 0.1667, 0.3333, 0.4338], ["C", 0.3333, 0.6667, 0.4338], ["C", 0.3333, 0.1667, 0.4338], ["C", 0.5, 0.5, 0.4338], ["C", 0.6667, 0.8333, 0.4338], ["C", 0.5, 1.0, 0.4338], ["C", 0.6667, 0.3333, 0.4338], ["C", 0.8333, 0.6667, 0.4338], ["C", 0.8333, 0.1667, 0.4338], ["Si", 1.0, 0.5, 0.3911], ["Si", 0.1667, 0.8333, 0.3911], ["Si", 0.0, 0.0, 0.3911], ["Si", 0.1667, 0.3333, 0.3911], ["Si", 0.3333, 0.6667, 0.3911], ["Si", 0.3333, 0.1667, 0.3911], ["Si", 0.5, 0.5, 0.3911], ["Si", 0.6667, 0.8333, 0.3911], ["Si", 0.5, 1.0, 0.3911], ["Si", 0.6667, 0.3333, 0.3911], ["Si", 0.8333, 0.6667, 0.3911], ["Si", 0.8333, 0.1667, 0.3911], ["C", 0.1667, 0.6667, 0.3769], ["C", 0.3333, 0.0, 0.3769], ["C", 0.1667, 0.1667, 0.3769], ["C", 0.3333, 0.5, 0.3769], ["C", 0.5, 0.8333, 0.3769], ["C", 0.5, 0.3333, 0.3769], ["C", 0.6667, 0.6667, 0.3769], ["C", 0.8333, 0.0, 0.3769], ["C", 0.6667, 0.1667, 0.3769], ["C", 0.8333, 0.5, 0.3769], ["C", 0.0, 0.8333, 0.3769], ["C", 0.0, 0.3333, 0.3769], ["H", 0.1667, 0.6667, 0.3527], ["H", 0.3333, 0.0, 0.3527], ["H", 0.1667, 0.1667, 0.3527], ["H", 0.3333, 0.5, 0.3527], ["H", 0.5, 0.8333, 0.3527], ["H", 0.5, 0.3333, 0.3527], ["H", 0.6667, 0.6667, 0.3527], ["H", 0.8333, 0.0, 0.3527], ["H", 0.6667, 0.1667, 0.3527], ["H", 0.8333, 0.5, 0.3527], ["H", 0.0, 0.8333, 0.3527], ["H", 0.0, 0.3333, 0.3527], ["Si", 0.0009, 0.5013, 0.9987], ["Si", 0.1675, 0.835, 0.9985], ["Si", 0.0031, 0.0009, 0.9992], ["Si", 0.1718, 0.3391, 0.9982], ["Si", 0.3364, 0.6698, 0.0007], ["Si", 0.3391, 0.1747, 0.0002], ["Si", 0.5036, 0.5059, 0.0003], ["Si", 0.6757, 0.8357, 0.0007], ["Si", 0.5071, 0.999, 0.9998], ["Si", 0.6674, 0.3303, 0.0015], ["Si", 0.8351, 0.6659, 0.9997], ["Si", 0.8394, 0.1691, 0.9991], ["C", 0.1677, 0.6684, 0.0131], ["C", 0.3373, 0.003, 0.0128], ["C", 0.1689, 0.1696, 0.013], ["C", 0.3355, 0.5028, 0.0143], ["C", 0.5053, 0.833, 0.0142], ["C", 0.5036, 0.3382, 0.0145], ["C", 0.6713, 0.6681, 0.0145], ["C", 0.8389, 0.0031, 0.0141], ["C", 0.6711, 0.1656, 0.0143], ["C", 0.8356, 0.5005, 0.0138], ["C", 0.0013, 0.8339, 0.0134], ["C", 0.0042, 0.3372, 0.0132], ["Si", 0.1665, 0.6668, 0.0564], ["Si", 0.3338, 0.0005, 0.0561], ["Si", 0.1667, 0.1672, 0.0563], ["Si", 0.3333, 0.5002, 0.0568], ["Si", 0.5009, 0.8332, 0.0569], ["Si", 0.5004, 0.3342, 0.057], ["Si", 0.6675, 0.6667, 0.057], ["Si", 0.8344, 0.0007, 0.0567], ["Si", 0.6676, 0.1662, 0.0568], ["Si", 0.8341, 0.5003, 0.0567], ["Si", 0.0002, 0.8336, 0.0564], ["Si", 0.0008, 0.3343, 0.0562], ["C", 0.1667, 0.5, 0.0709], ["C", 0.3333, 0.8333, 0.0709], ["C", 0.1667, 1.0, 0.0709], ["C", 0.3333, 0.3333, 0.0709], ["C", 0.5, 0.6667, 0.0709], ["C", 0.5, 0.1667, 0.0709], ["C", 0.6667, 0.5, 0.0709], ["C", 0.8333, 0.8333, 0.0709], ["C", 0.6667, 1.0, 0.0709], ["C", 0.8333, 0.3333, 0.0709], ["C", 0.0, 0.6667, 0.0709], ["C", 0.0, 0.1667, 0.0709], ["Si", 0.1667, 0.5, 0.1136], ["Si", 0.3333, 0.8333, 0.1136], ["Si", 0.1667, 1.0, 0.1136], ["Si", 0.3333, 0.3333, 0.1136], ["Si", 0.5, 0.6667, 0.1136], ["Si", 0.5, 0.1667, 0.1136], ["Si", 0.6667, 0.5, 0.1136], ["Si", 0.8333, 0.8333, 0.1136], ["Si", 0.6667, 1.0, 0.1136], ["Si", 0.8333, 0.3333, 0.1136], ["Si", 0.0, 0.6667, 0.1136], ["Si", 0.0, 0.1667, 0.1136], ["C", 0.1667, 0.6667, 0.1279], ["C", 0.3333, 0.0, 0.1279], ["C", 0.1667, 0.1667, 0.1279], ["C", 0.3333, 0.5, 0.1279], ["C", 0.5, 0.8333, 0.1279], ["C", 0.5, 0.3333, 0.1279], ["C", 0.6667, 0.6667, 0.1279], ["C", 0.8333, 0.0, 0.1279], ["C", 0.6667, 0.1667, 0.1279], ["C", 0.8333, 0.5, 0.1279], ["C", 0.0, 0.8333, 0.1279], ["C", 0.0, 0.3333, 0.1279], ["Si", 0.1667, 0.6667, 0.1705], ["Si", 0.3333, 0.0, 0.1705], ["Si", 0.1667, 0.1667, 0.1705], ["Si", 0.3333, 0.5, 0.1705], ["Si", 0.5, 0.8333, 0.1705], ["Si", 0.5, 0.3333, 0.1705], ["Si", 0.6667, 0.6667, 0.1705], ["Si", 0.8333, 0.0, 0.1705], ["Si", 0.6667, 0.1667, 0.1705], ["Si", 0.8333, 0.5, 0.1705], ["Si", 0.0, 0.8333, 0.1705], ["Si", 0.0, 0.3333, 0.1705], ["C", 1.0, 0.5, 0.1845], ["C", 0.1667, 0.8333, 0.1845], ["C", 0.0, 0.0, 0.1845], ["C", 0.1667, 0.3333, 0.1845], ["C", 0.3333, 0.6667, 0.1845], ["C", 0.3333, 0.1667, 0.1845], ["C", 0.5, 0.5, 0.1845], ["C", 0.6667, 0.8333, 0.1845], ["C", 0.5, 1.0, 0.1845], ["C", 0.6667, 0.3333, 0.1845], ["C", 0.8333, 0.6667, 0.1845], ["C", 0.8333, 0.1667, 0.1845], ["Si", 1.0, 0.5, 0.2273], ["Si", 0.1667, 0.8333, 0.2273], ["Si", 0.0, 0.0, 0.2273], ["Si", 0.1667, 0.3333, 0.2273], ["Si", 0.3333, 0.6667, 0.2273], ["Si", 0.3333, 0.1667, 0.2273], ["Si", 0.5, 0.5, 0.2273], ["Si", 0.6667, 0.8333, 0.2273], ["Si", 0.5, 1.0, 0.2273], ["Si", 0.6667, 0.3333, 0.2273], ["Si", 0.8333, 0.6667, 0.2273], ["Si", 0.8333, 0.1667, 0.2273], ["C", 0.1667, 0.6667, 0.2415], ["C", 0.3333, 0.0, 0.2415], ["C", 0.1667, 0.1667, 0.2415], ["C", 0.3333, 0.5, 0.2415], ["C", 0.5, 0.8333, 0.2415], ["C", 0.5, 0.3333, 0.2415], ["C", 0.6667, 0.6667, 0.2415], ["C", 0.8333, 0.0, 0.2415], ["C", 0.6667, 0.1667, 0.2415], ["C", 0.8333, 0.5, 0.2415], ["C", 0.0, 0.8333, 0.2415], ["C", 0.0, 0.3333, 0.2415], ["H", 0.1667, 0.6667, 0.2656], ["H", 0.3333, 0.0, 0.2656], ["H", 0.1667, 0.1667, 0.2656], ["H", 0.3333, 0.5, 0.2656], ["H", 0.5, 0.8333, 0.2656], ["H", 0.5, 0.3333, 0.2656], ["H", 0.6667, 0.6667, 0.2656], ["H", 0.8333, 0.0, 0.2656], ["H", 0.6667, 0.1667, 0.2656], ["H", 0.8333, 0.5, 0.2656], ["H", 0.0, 0.8333, 0.2656], ["H", 0.0, 0.3333, 0.2656], ["O", 0.6467, 0.0553, 0.7312], ["Zr", 0.8301, 0.4755, 0.8034], ["Lu", 0.398, 0.8844, 0.8706], ["O", 0.6677, 0.3212, 0.965], ["Zr", 0.3006, 0.8673, 0.806], ["O", 0.6463, 0.8356, 0.6544], ["O", 0.8165, 0.1168, 0.79], ["O", 0.7595, 0.3021, 0.8377], ["N", 0.7028, 0.2902, 0.779], ["Zr", 0.8852, 0.8236, 0.9282], ["N", 0.0124, 0.2168, 0.7225], ["O", 0.9627, 0.5561, 0.8445], ["N", 0.6705, 0.3393, 0.6597], ["O", 0.1122, 0.2963, 0.7831], ["Zr", 0.9292, 0.3384, 0.8648], ["Zr", 0.3746, 0.3652, 0.9301], ["O", 0.8198, 0.8667, 0.836], ["Zr", 0.8909, 0.2739, 0.7549], ["O", 0.9959, 0.5034, 0.9605], ["O", 0.4892, 0.9735, 0.7807], ["O", 0.3917, 0.4935, 0.8119], ["Lu", 0.6415, 0.673, 0.8109], ["O", 0.6865, 0.7271, 0.9073], ["Lu", 0.8863, 0.7959, 0.7536], ["O", 0.5872, 0.9483, 0.8444], ["O", 0.8477, 0.1659, 0.659], ["O", 0.6902, 0.8305, 0.9637], ["O", 0.0545, 0.3439, 0.9044], ["O", 0.4994, 0.5262, 0.6552], ["Lu", 0.4115, 0.2901, 0.8189], ["O", 0.8545, 0.6329, 0.9007], ["Zr", 0.2185, 0.0721, 0.8758], ["O", 0.0114, 0.0084, 0.6529], ["O", 0.1527, 0.8251, 0.7764], ["O", 0.1469, 0.045, 0.7111], ["O", 0.3376, 0.6727, 0.9628], ["Lu", 0.9752, 0.085, 0.8153], ["O", 0.3772, 0.0477, 0.8952], ["O", 0.7989, 0.6334, 0.7873], ["O", 0.6498, 0.4844, 0.8339], ["O", 0.3032, 0.7076, 0.8325], ["Lu", 0.3322, 0.5235, 0.8609], ["Lu", 0.1656, 0.1734, 0.7525], ["N", 0.3646, 0.5418, 0.9119], ["Zr", 0.1746, 0.5197, 0.9321], ["O", 0.9981, 0.9963, 0.9613], ["Lu", 0.35, 0.0118, 0.9424], ["Zr", 0.5226, 0.7319, 0.934], ["O", 0.4125, 0.3702, 0.8704], ["O", 0.6512, 0.5266, 0.7077], ["O", 0.8475, 0.3478, 0.7134], ["O", 0.3711, 0.225, 0.7723], ["Zr", 0.0048, 0.1732, 0.9334], ["O", 0.51, 0.7369, 0.7103], ["Zr", 0.6562, 0.1207, 0.814], ["Lu", 0.8505, 0.5358, 0.6879], ["N", 0.1798, 0.3494, 0.959], ["Zr", 0.6271, 0.5331, 0.8773], ["N", 0.8188, 0.6822, 0.6575], ["Lu", 0.498, 0.3519, 0.6803], ["Lu", 0.3661, 0.7511, 0.6807], ["O", 0.9724, 0.6882, 0.7252], ["Zr", 0.723, 0.9079, 0.8708], ["Zr", 0.2871, 0.9958, 0.6861], ["O", 0.8335, 0.3744, 0.9007], ["O", 0.4333, 0.0839, 0.8262], ["O", 0.1701, 0.8322, 0.6561], ["O", 0.5073, 0.9867, 0.9632], ["O", 0.1969, 0.1814, 0.9114], ["O", 0.1189, 0.4139, 0.8404], ["O", 0.3123, 0.8638, 0.7172], ["O", 0.6643, 0.7917, 0.7701], ["Zr", 0.2004, 0.5017, 0.7977], ["O", 0.1889, 0.1479, 0.8368], ["O", 0.1689, 0.3339, 0.6559], ["Zr", 0.6742, 0.7022, 0.6842], ["O", 0.1912, 0.8756, 0.8502], ["O", 0.5862, 0.4159, 0.9165], ["O", 0.192, 0.6776, 0.8975], ["O", 0.8719, 0.9943, 0.9076], ["Zr", 0.0457, 0.7062, 0.8756], ["Zr", 0.1391, 0.6768, 0.7425], ["N", 0.012, 0.4903, 0.7753], ["N", 0.4701, 0.9815, 0.6607], ["O", 0.5395, 0.8699, 0.9022], ["O", 0.8208, 0.8673, 0.7128], ["O", 0.182, 0.5811, 0.707], ["O", 0.0565, 0.8927, 0.898], ["O", 0.3276, 0.1637, 0.6549], ["O", 0.3518, 0.1923, 0.9629], ["O", 0.1663, 0.8408, 0.9617], ["O", 0.8354, 0.6603, 0.9618], ["Lu", 0.6633, 0.1531, 0.6859], ["O", 0.9939, 0.5045, 0.6554], ["Zr", 0.789, 0.4608, 0.9342], ["Zr", 0.5393, 0.8473, 0.7487], ["Zr", 0.9713, 0.0491, 0.6936], ["O", 0.4994, 0.5186, 0.9635], ["O", 0.4702, 0.1723, 0.7073], ["O", 0.3218, 0.6926, 0.7704], ["O", 0.5653, 0.6725, 0.8577], ["Lu", 0.0455, 0.3786, 0.6867], ["Lu", 0.5122, 0.1559, 0.7533], ["O", 0.867, 0.1295, 0.8556], ["O", 0.8595, 0.1709, 0.9625], ["O", 0.0102, 0.9952, 0.7753]]}, "structure_after_r2scan": {"lattice_angstrom": [[9.228, 5.328, 0.0], [-9.228, 5.328, 0.0], [0.0, 0.0, 44.318]], "sites_fractional": [["Si", 0.994, 0.4962, 0.6188], ["Si", 0.1633, 0.8342, 0.6189], ["Si", 0.9986, 0.9998, 0.6176], ["Si", 0.1646, 0.3307, 0.6188], ["Si", 0.3298, 0.6647, 0.6085], ["Si", 0.3281, 0.1633, 0.6183], ["Si", 0.5008, 0.5063, 0.6188], ["Si", 0.6626, 0.831, 0.6188], ["Si", 0.4917, 0.9962, 0.6218], ["Si", 0.6668, 0.3331, 0.6212], ["Si", 0.8307, 0.6692, 0.6203], ["Si", 0.8332, 0.1651, 0.6203], ["C", 0.1621, 0.6653, 0.6046], ["C", 0.3306, 0.9986, 0.6044], ["C", 0.1651, 0.1666, 0.6037], ["C", 0.3311, 0.498, 0.6036], ["C", 0.4972, 0.8339, 0.6042], ["C", 0.4978, 0.3345, 0.606], ["C", 0.665, 0.668, 0.6038], ["C", 0.8297, 0.9983, 0.6049], ["C", 0.6636, 0.1631, 0.6064], ["C", 0.831, 0.5005, 0.6049], ["C", 0.9984, 0.8328, 0.6043], ["C", 0.9981, 0.3319, 0.6047], ["Si", 0.165, 0.6665, 0.5606], ["Si", 0.3331, 0.0004, 0.562], ["Si", 0.1662, 0.1663, 0.5616], ["Si", 0.3332, 0.4987, 0.5604], ["Si", 0.5005, 0.8345, 0.5608], ["Si", 0.5004, 0.3338, 0.5626], ["Si", 0.6672, 0.6668, 0.5618], ["Si", 0.8327, 0.9995, 0.5621], ["Si", 0.6659, 0.1661, 0.563], ["Si", 0.8321, 0.4994, 0.5624], ["Si", 0.9997, 0.8334, 0.562], ["Si", 0.9984, 0.332, 0.5621], ["C", 0.1667, 0.5, 0.5475], ["C", 0.3333, 0.8333, 0.5475], ["C", 0.1667, 1.0, 0.5475], ["C", 0.3333, 0.3333, 0.5475], ["C", 0.5, 0.6667, 0.5475], ["C", 0.5, 0.1667, 0.5475], ["C", 0.6667, 0.5, 0.5475], ["C", 0.8333, 0.8333, 0.5475], ["C", 0.6667, 1.0, 0.5475], ["C", 0.8333, 0.3333, 0.5475], ["C", 0.0, 0.6667, 0.5475], ["C", 0.0, 0.1667, 0.5475], ["Si", 0.1667, 0.5, 0.5047], ["Si", 0.3333, 0.8333, 0.5047], ["Si", 0.1667, 1.0, 0.5047], ["Si", 0.3333, 0.3333, 0.5047], ["Si", 0.5, 0.6667, 0.5047], ["Si", 0.5, 0.1667, 0.5047], ["Si", 0.6667, 0.5, 0.5047], ["Si", 0.8333, 0.8333, 0.5047], ["Si", 0.6667, 1.0, 0.5047], ["Si", 0.8333, 0.3333, 0.5047], ["Si", 0.0, 0.6667, 0.5047], ["Si", 0.0, 0.1667, 0.5047], ["C", 0.1667, 0.6667, 0.4905], ["C", 0.3333, 0.0, 0.4905], ["C", 0.1667, 0.1667, 0.4905], ["C", 0.3333, 0.5, 0.4905], ["C", 0.5, 0.8333, 0.4905], ["C", 0.5, 0.3333, 0.4905], ["C", 0.6667, 0.6667, 0.4905], ["C", 0.8333, 0.0, 0.4905], ["C", 0.6667, 0.1667, 0.4905], ["C", 0.8333, 0.5, 0.4905], ["C", 0.0, 0.8333, 0.4905], ["C", 0.0, 0.3333, 0.4905], ["Si", 0.1667, 0.6667, 0.4479], ["Si", 0.3333, 0.0, 0.4479], ["Si", 0.1667, 0.1667, 0.4479], ["Si", 0.3333, 0.5, 0.4479], ["Si", 0.5, 0.8333, 0.4479], ["Si", 0.5, 0.3333, 0.4479], ["Si", 0.6667, 0.6667, 0.4479], ["Si", 0.8333, 0.0, 0.4479], ["Si", 0.6667, 0.1667, 0.4479], ["Si", 0.8333, 0.5, 0.4479], ["Si", 0.0, 0.8333, 0.4479], ["Si", 0.0, 0.3333, 0.4479], ["C", 1.0, 0.5, 0.4338], ["C", 0.1667, 0.8333, 0.4338], ["C", 0.0, 0.0, 0.4338], ["C", 0.1667, 0.3333, 0.4338], ["C", 0.3333, 0.6667, 0.4338], ["C", 0.3333, 0.1667, 0.4338], ["C", 0.5, 0.5, 0.4338], ["C", 0.6667, 0.8333, 0.4338], ["C", 0.5, 1.0, 0.4338], ["C", 0.6667, 0.3333, 0.4338], ["C", 0.8333, 0.6667, 0.4338], ["C", 0.8333, 0.1667, 0.4338], ["Si", 1.0, 0.5, 0.3911], ["Si", 0.1667, 0.8333, 0.3911], ["Si", 0.0, 0.0, 0.3911], ["Si", 0.1667, 0.3333, 0.3911], ["Si", 0.3333, 0.6667, 0.3911], ["Si", 0.3333, 0.1667, 0.3911], ["Si", 0.5, 0.5, 0.3911], ["Si", 0.6667, 0.8333, 0.3911], ["Si", 0.5, 1.0, 0.3911], ["Si", 0.6667, 0.3333, 0.3911], ["Si", 0.8333, 0.6667, 0.3911], ["Si", 0.8333, 0.1667, 0.3911], ["C", 0.1667, 0.6667, 0.3769], ["C", 0.3333, 0.0, 0.3769], ["C", 0.1667, 0.1667, 0.3769], ["C", 0.3333, 0.5, 0.3769], ["C", 0.5, 0.8333, 0.3769], ["C", 0.5, 0.3333, 0.3769], ["C", 0.6667, 0.6667, 0.3769], ["C", 0.8333, 0.0, 0.3769], ["C", 0.6667, 0.1667, 0.3769], ["C", 0.8333, 0.5, 0.3769], ["C", 0.0, 0.8333, 0.3769], ["C", 0.0, 0.3333, 0.3769], ["H", 0.1667, 0.6667, 0.3527], ["H", 0.3333, 0.0, 0.3527], ["H", 0.1667, 0.1667, 0.3527], ["H", 0.3333, 0.5, 0.3527], ["H", 0.5, 0.8333, 0.3527], ["H", 0.5, 0.3333, 0.3527], ["H", 0.6667, 0.6667, 0.3527], ["H", 0.8333, 0.0, 0.3527], ["H", 0.6667, 0.1667, 0.3527], ["H", 0.8333, 0.5, 0.3527], ["H", 0.0, 0.8333, 0.3527], ["H", 0.0, 0.3333, 0.3527], ["Si", 0.9999, 0.4996, 0.9989], ["Si", 0.1661, 0.8331, 0.9988], ["Si", 0.0014, 0.9987, 0.9995], ["Si", 0.1706, 0.337, 0.9984], ["Si", 0.3353, 0.6681, 0.0006], ["Si", 0.3379, 0.1725, 0.0004], ["Si", 0.5024, 0.5042, 0.0004], ["Si", 0.6738, 0.834, 0.0007], ["Si", 0.5053, 0.9978, 0.9997], ["Si", 0.6663, 0.329, 0.0014], ["Si", 0.8336, 0.664, 0.9998], ["Si", 0.8379, 0.1674, 0.9993], ["C", 0.167, 0.667, 0.0132], ["C", 0.336, 0.0015, 0.013], ["C", 0.1678, 0.1676, 0.0131], ["C", 0.3347, 0.5015, 0.0143], ["C", 0.5039, 0.832, 0.0141], ["C", 0.5026, 0.3367, 0.0146], ["C", 0.6702, 0.6668, 0.0145], ["C", 0.8373, 0.0014, 0.0142], ["C", 0.6698, 0.1643, 0.0142], ["C", 0.8345, 0.4989, 0.0139], ["C", 1.0, 0.8321, 0.0135], ["C", 0.003, 0.3356, 0.0134], ["Si", 0.1663, 0.6664, 0.0564], ["Si", 0.3337, 0.0003, 0.0562], ["Si", 0.1665, 0.1668, 0.0563], ["Si", 0.3331, 0.5, 0.0567], ["Si", 0.5008, 0.833, 0.0567], ["Si", 0.5003, 0.3341, 0.057], ["Si", 0.6673, 0.6665, 0.0569], ["Si", 0.834, 0.0003, 0.0567], ["Si", 0.6673, 0.1658, 0.0567], ["Si", 0.8338, 0.5, 0.0567], ["Si", 0.9998, 0.8331, 0.0565], ["Si", 0.0007, 0.334, 0.0562], ["C", 0.1667, 0.5, 0.0709], ["C", 0.3333, 0.8333, 0.0709], ["C", 0.1667, 1.0, 0.0709], ["C", 0.3333, 0.3333, 0.0709], ["C", 0.5, 0.6667, 0.0709], ["C", 0.5, 0.1667, 0.0709], ["C", 0.6667, 0.5, 0.0709], ["C", 0.8333, 0.8333, 0.0709], ["C", 0.6667, 1.0, 0.0709], ["C", 0.8333, 0.3333, 0.0709], ["C", 0.0, 0.6667, 0.0709], ["C", 0.0, 0.1667, 0.0709], ["Si", 0.1667, 0.5, 0.1136], ["Si", 0.3333, 0.8333, 0.1136], ["Si", 0.1667, 1.0, 0.1136], ["Si", 0.3333, 0.3333, 0.1136], ["Si", 0.5, 0.6667, 0.1136], ["Si", 0.5, 0.1667, 0.1136], ["Si", 0.6667, 0.5, 0.1136], ["Si", 0.8333, 0.8333, 0.1136], ["Si", 0.6667, 1.0, 0.1136], ["Si", 0.8333, 0.3333, 0.1136], ["Si", 0.0, 0.6667, 0.1136], ["Si", 0.0, 0.1667, 0.1136], ["C", 0.1667, 0.6667, 0.1279], ["C", 0.3333, 0.0, 0.1279], ["C", 0.1667, 0.1667, 0.1279], ["C", 0.3333, 0.5, 0.1279], ["C", 0.5, 0.8333, 0.1279], ["C", 0.5, 0.3333, 0.1279], ["C", 0.6667, 0.6667, 0.1279], ["C", 0.8333, 0.0, 0.1279], ["C", 0.6667, 0.1667, 0.1279], ["C", 0.8333, 0.5, 0.1279], ["C", 0.0, 0.8333, 0.1279], ["C", 0.0, 0.3333, 0.1279], ["Si", 0.1667, 0.6667, 0.1705], ["Si", 0.3333, 0.0, 0.1705], ["Si", 0.1667, 0.1667, 0.1705], ["Si", 0.3333, 0.5, 0.1705], ["Si", 0.5, 0.8333, 0.1705], ["Si", 0.5, 0.3333, 0.1705], ["Si", 0.6667, 0.6667, 0.1705], ["Si", 0.8333, 0.0, 0.1705], ["Si", 0.6667, 0.1667, 0.1705], ["Si", 0.8333, 0.5, 0.1705], ["Si", 0.0, 0.8333, 0.1705], ["Si", 0.0, 0.3333, 0.1705], ["C", 1.0, 0.5, 0.1845], ["C", 0.1667, 0.8333, 0.1845], ["C", 0.0, 0.0, 0.1845], ["C", 0.1667, 0.3333, 0.1845], ["C", 0.3333, 0.6667, 0.1845], ["C", 0.3333, 0.1667, 0.1845], ["C", 0.5, 0.5, 0.1845], ["C", 0.6667, 0.8333, 0.1845], ["C", 0.5, 1.0, 0.1845], ["C", 0.6667, 0.3333, 0.1845], ["C", 0.8333, 0.6667, 0.1845], ["C", 0.8333, 0.1667, 0.1845], ["Si", 1.0, 0.5, 0.2273], ["Si", 0.1667, 0.8333, 0.2273], ["Si", 0.0, 0.0, 0.2273], ["Si", 0.1667, 0.3333, 0.2273], ["Si", 0.3333, 0.6667, 0.2273], ["Si", 0.3333, 0.1667, 0.2273], ["Si", 0.5, 0.5, 0.2273], ["Si", 0.6667, 0.8333, 0.2273], ["Si", 0.5, 1.0, 0.2273], ["Si", 0.6667, 0.3333, 0.2273], ["Si", 0.8333, 0.6667, 0.2273], ["Si", 0.8333, 0.1667, 0.2273], ["C", 0.1667, 0.6667, 0.2415], ["C", 0.3333, 0.0, 0.2415], ["C", 0.1667, 0.1667, 0.2415], ["C", 0.3333, 0.5, 0.2415], ["C", 0.5, 0.8333, 0.2415], ["C", 0.5, 0.3333, 0.2415], ["C", 0.6667, 0.6667, 0.2415], ["C", 0.8333, 0.0, 0.2415], ["C", 0.6667, 0.1667, 0.2415], ["C", 0.8333, 0.5, 0.2415], ["C", 0.0, 0.8333, 0.2415], ["C", 0.0, 0.3333, 0.2415], ["H", 0.1667, 0.6667, 0.2656], ["H", 0.3333, 0.0, 0.2656], ["H", 0.1667, 0.1667, 0.2656], ["H", 0.3333, 0.5, 0.2656], ["H", 0.5, 0.8333, 0.2656], ["H", 0.5, 0.3333, 0.2656], ["H", 0.6667, 0.6667, 0.2656], ["H", 0.8333, 0.0, 0.2656], ["H", 0.6667, 0.1667, 0.2656], ["H", 0.8333, 0.5, 0.2656], ["H", 0.0, 0.8333, 0.2656], ["H", 0.0, 0.3333, 0.2656], ["O", 0.6543, 0.0555, 0.7321], ["Zr", 0.8319, 0.4688, 0.8034], ["Lu", 0.4057, 0.8948, 0.8687], ["O", 0.6663, 0.3187, 0.965], ["Zr", 0.2904, 0.8597, 0.8055], ["O", 0.6355, 0.8206, 0.6554], ["O", 0.8176, 0.1093, 0.7903], ["O", 0.7629, 0.2932, 0.8371], ["N", 0.7069, 0.2846, 0.7786], ["Zr", 0.8855, 0.8189, 0.9287], ["N", 0.0147, 0.2022, 0.7223], ["O", 0.9643, 0.5504, 0.8438], ["N", 0.6677, 0.3321, 0.6596], ["O", 0.1124, 0.2888, 0.7836], ["Zr", 0.9311, 0.333, 0.8652], ["Zr", 0.3735, 0.3613, 0.9308], ["O", 0.8254, 0.861, 0.8369], ["Zr", 0.8885, 0.26, 0.7547], ["O", 0.9954, 0.5005, 0.9608], ["O", 0.4797, 0.9705, 0.7802], ["O", 0.3936, 0.4889, 0.8118], ["Lu", 0.6473, 0.6699, 0.8107], ["O", 0.685, 0.722, 0.9078], ["Lu", 0.931, 0.792, 0.7552], ["O", 0.5966, 0.9462, 0.8441], ["O", 0.8449, 0.1699, 0.6577], ["O", 0.6867, 0.8285, 0.9637], ["O", 0.0522, 0.3397, 0.9051], ["O", 0.4954, 0.5222, 0.6558], ["Lu", 0.4145, 0.2897, 0.8206], ["O", 0.8534, 0.6283, 0.9002], ["Zr", 0.2137, 0.0671, 0.8764], ["O", 0.0047, 0.0088, 0.6538], ["O", 0.1433, 0.8088, 0.7739], ["O", 0.1549, 0.0269, 0.7142], ["O", 0.3356, 0.6701, 0.9628], ["Lu", 0.9764, 0.0791, 0.8162], ["O", 0.3763, 0.0482, 0.8947], ["O", 0.805, 0.6305, 0.7869], ["O", 0.6498, 0.4748, 0.8337], ["O", 0.307, 0.7112, 0.832], ["Lu", 0.3366, 0.5273, 0.8619], ["Lu", 0.1738, 0.1717, 0.7541], ["N", 0.3621, 0.537, 0.9124], ["Zr", 0.172, 0.5164, 0.9325], ["O", 0.9961, 0.993, 0.9617], ["Lu", 0.3447, 0.0077, 0.9419], ["Zr", 0.5211, 0.7287, 0.934], ["O", 0.414, 0.3702, 0.8704], ["O", 0.6495, 0.5145, 0.7075], ["O", 0.8513, 0.3394, 0.7127], ["O", 0.3768, 0.2214, 0.7739], ["Zr", 0.0022, 0.1692, 0.9341], ["O", 0.5207, 0.7325, 0.7118], ["Zr", 0.6546, 0.1134, 0.8135], ["Lu", 0.8503, 0.5253, 0.6873], ["N", 0.1782, 0.3448, 0.9591], ["Zr", 0.6295, 0.5283, 0.8774], ["N", 0.82, 0.6776, 0.6581], ["Lu", 0.4939, 0.3431, 0.6799], ["Lu", 0.3836, 0.7421, 0.6811], ["O", 0.9855, 0.6745, 0.7229], ["Zr", 0.7247, 0.9016, 0.8713], ["Zr", 0.2954, 0.9834, 0.6861], ["O", 0.8303, 0.3686, 0.9004], ["O", 0.4348, 0.0712, 0.8281], ["O", 0.1674, 0.8301, 0.6558], ["O", 0.503, 0.9854, 0.9631], ["O", 0.1959, 0.1777, 0.9118], ["O", 0.1234, 0.4128, 0.8411], ["O", 0.3262, 0.8491, 0.7161], ["O", 0.6502, 0.7936, 0.7739], ["Zr", 0.2027, 0.4935, 0.7986], ["O", 0.191, 0.1454, 0.8372], ["O", 0.1784, 0.34, 0.6549], ["Zr", 0.6789, 0.6943, 0.6861], ["O", 0.1858, 0.8712, 0.849], ["O", 0.5853, 0.4124, 0.9166], ["O", 0.187, 0.6688, 0.8972], ["O", 0.8734, 0.9884, 0.908], ["Zr", 0.045, 0.7013, 0.875], ["Zr", 0.1445, 0.6539, 0.7412], ["N", 0.0141, 0.4795, 0.7744], ["N", 0.4705, 0.9724, 0.6604], ["O", 0.5346, 0.8621, 0.9011], ["O", 0.8317, 0.8468, 0.716], ["O", 0.1951, 0.5659, 0.7054], ["O", 0.0596, 0.8863, 0.8991], ["O", 0.3227, 0.1525, 0.6555], ["O", 0.35, 0.1882, 0.9631], ["O", 0.1638, 0.838, 0.962], ["O", 0.8338, 0.6562, 0.9619], ["Lu", 0.6664, 0.1486, 0.686], ["O", 0.9976, 0.5003, 0.6555], ["Zr", 0.7878, 0.4559, 0.9342], ["Zr", 0.5356, 0.845, 0.7498], ["Zr", 0.9813, 0.0283, 0.6968], ["O", 0.4989, 0.5158, 0.9636], ["O", 0.4726, 0.1653, 0.7069], ["O", 0.3198, 0.6846, 0.7704], ["O", 0.5688, 0.6686, 0.8574], ["Lu", 0.0431, 0.3621, 0.686], ["Lu", 0.5157, 0.1566, 0.7532], ["O", 0.8739, 0.1254, 0.8569], ["O", 0.8569, 0.1682, 0.9626], ["O", 0.0224, 0.9937, 0.777]]}, "definitions": "The barrier for holes is the channel's valence edge less the insulator's, and that for electrons is the insulator's conduction edge less the channel's. By our own rule, the glass's valence edge passes over one filled level for every 20 anions, which in oxides usually puts it 0.2 to 0.7 eV under the highest, and with nitrogen can put it further. Its conduction edge passes over up to as many empty levels that are spread over fewer than ten atoms.", "run_times": ["r²SCAN and HSE06 on the channel's crystal (8 atoms): 8 s on 16 vCPUs (Intel Xeon).", "melt, quench and vibrations of the glass with PET-MAD, 6 runs (95 atoms): 1,114 to 2,303 s each on 4 vCPUs (AMD EPYC, Intel Xeon).", "r²SCAN relaxation of the glass in the DFT code, 6 runs (95 atoms): 210 to 683 s each on 16 vCPUs (Intel Xeon).", "levels of the glass in the DFT code, once with HSE06 and twice with dielectric-dependent PBE0, 6 runs (95 atoms): 514 to 1,696 s each on 16 vCPUs (Intel Xeon).", "melt and quench of the insulator on the channel with PET-MAD, 10 runs (274 atoms): 1,261 to 1,899 s each on 16 vCPUs (AMD EPYC).", "r²SCAN relaxation of the stack in the DFT code, 10 runs (370 atoms): 257 to 651 s each on 16 vCPUs (Intel Xeon)."]}